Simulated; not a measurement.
{"formula": "CsMoO(P2O7)", "space_group": "P2_1/c", "property": "orbital make-up of the electronic states", "method": {"name": "r²SCAN+U (U = 2.7 eV on Mo), with Löwdin's projections of the states", "program": "our DFT code", "known_error": "In our tests on eleven compounds of Cr to Ni, VASP's U, which acts on other orbitals than our DFT code's, gave the d states 1 to 9 points more of the valence edge, in one made the lowest empty state another band's, and moved the d states' centre up by up to 0.4 eV and the anion's p down by up to 0.6 in the five where those were compared, while another choice of orbitals often changes a share by 10 to 60% of itself."}, "notes": ["Our DFT code projects the states on free atoms' orbitals, made orthogonal by Löwdin's method, and our own script averages over energy, so counts and shares are approximate.", "A shell's centre is the mean energy of the middle 80% of its filled states, over all its element's atoms, and its marks are the means around their 10% and 90% points. Its count includes its share of the bonds, so a formally empty shell has one too.", "What a shell has below the lowest energy that is counted, as in the 2s bands of N, O and F, is left out, so its count can be short.", "Energies are from the valence-band top, and states are counted down to −12 eV, or −17 for Cs 5p. A shell may have gaps between its marks, so its centre is a mean and needn't be a level. Weight in a distant band can pull a mark far out, and the centre too.", "The U lowers the filled states of the shell that it acts on and raises the empty ones, so these figures depend on its size.", "The shares of the highest filled and the lowest empty state are means over any states that are degenerate with them. Those within 0.3 eV can differ, since a flatter band nearby can outweigh that state.", "The rest of the states lies in shells that aren't named, such as most elements' outer s, or in no orbital, as between the atoms. Most metals' empty p shells aren't projected on, so their neighbours' counts and shares take in part of that weight.", "The empty d shell of Cs isn't projected on, so the other atoms' shares take in part of that weight.", "These states are calculated without spin–orbit coupling, which would split Cs 5p.", "The remaining notes are on the crystal's structure and ground state.", "The gap in r²SCAN+U may be too narrow, but a U on Mo or W can also open a gap in a crystal that is really a metal.", "r²SCAN+U can choose the wrong magnetic order, or give one to a crystal that really has none.", "A U can give moments to a compound with one d electron that really has none, as it does the metal SrVO₃, and VO₂, whose ions really pair."], "caution": "The crystal's structure or ground state is in some doubt; see the notes after the results.", "values": {"filled_shells": {"Cs 5p": {"electrons_per_atom": 6.0, "centre_eV": -6.46, "lower_mark_eV": -6.8, "upper_mark_eV": -5.5}, "Mo 4d": {"electrons_per_atom": 3.5, "centre_eV": -4.48, "lower_mark_eV": -7.5, "upper_mark_eV": -0.6}, "P 3p": {"electrons_per_atom": 1.1, "centre_eV": -6.15, "lower_mark_eV": -9.8, "upper_mark_eV": -2.9}, "O 2p": {"electrons_per_atom": 5.0, "centre_eV": -3.73, "lower_mark_eV": -7.4, "upper_mark_eV": -1.5}}, "shares_within_0.3_eV_of_the_valence_band_top_percent": {"O 2p": 48, "Mo 4d": 47, "P 3p": 1, "the rest": 4}, "shares_within_0.3_eV_of_the_conduction_band_bottom_percent": {"Mo 4d": 60, "O 2p": 33, "P 3p": 1, "the rest": 6}, "shares_of_the_highest_filled_state_percent": {"O 2p": 50, "Mo 4d": 45, "P 3p": 1, "the rest": 4}, "shares_of_the_lowest_empty_state_percent": {"Mo 4d": 60, "O 2p": 33, "P 3p": 1, "the rest": 6}}, "structure": {"cell": {"a": 5.16, "b": 11.869, "c": 12.99, "beta": 111.51}, "sites": [["Cs", "4e", 0.2193, 0.1557, 0.4497], ["Mo", "4e", 0.4507, 0.5492, 0.6895], ["P", "4e", 0.0418, 0.6719, 0.8069], ["P", "4e", 0.1388, 0.6006, 0.4165], ["O", "4e", 0.1296, 0.6975, 0.33], ["O", "4e", 0.1483, 0.6046, 0.91], ["O", "4e", 0.161, 0.0684, 0.1014], ["O", "4e", 0.1617, 0.6435, 0.7184], ["O", "4e", 0.279, 0.1783, 0.7486], ["O", "4e", 0.2876, 0.5065, 0.3817], ["O", "4e", 0.2894, 0.6444, 0.5322], ["O", "4e", 0.4453, 0.5278, 0.1944]], "relaxed_in": "r²SCAN+U (U = 2.7 eV on Mo)", "starting_structure": "a measured one from the Crystallography Open Database"}, "ground_state": {"method": "r²SCAN+U", "program": "our DFT code", "energy_above_hull_meV_per_atom": 0, "magnetic_order": "antiferromagnetic"}, "notes_on_the_results": {"notes": ["The highest energy at which Cs 5p holds most of the states is −6.29 eV, with no empty range between that and the next filled states.", "The remaining notes are on the crystal's structure and ground state.", "The electrons with a U may settle in several states, and this is the lowest that a search found in this cell."]}, "run_times": {"this_property": ["Our DFT code, r²SCAN+U single point with density of states (96 atoms, 3×3×3 k-mesh, 150-point k-mesh for the density of states, spin-polarised): 14 min on 16 vCPUs (AMD EPYC)."]}}